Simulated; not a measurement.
{"formula": "Ti3AlN", "space_group": "Pm-3m", "property": "dilute substitutional solute", "of": {"solute": "Mo"}, "method": {"name": "r²SCAN supercell, relaxed in a fixed cell and corrected for its strain", "program": "dft", "known_error": "In pure non-magnetic metals, plain r²SCAN missed 22 measured heats of solution by 0.13 eV on average and up to 0.5, 32 changes of volume by 0.6 Å³ and up to 3.8, with transition metals' the worst, and 18 bindings with a vacancy by 0.07 eV and up to 0.2, and all three heats at saturation were 0.3 to 0.7 eV too high; no compound was checked."}, "notes": ["One atom of Mo took the place of one of Al or Ti or N in a supercell of 60 atoms that repeats every 10.1 Å, and the atoms were relaxed in the fixed cell. Each of three unlike sites was calculated.", "Only the kinds of vacancy beside the solute were calculated, and the host's commonest may be another.", "The remaining notes are on the crystal's structure and ground state.", "A real form can lie above another if it is made at high pressure or temperature. DFT can also misrank two forms, as r²SCAN puts rutile above anatase, and hcp Co above bcc."], "structure": {"cell": {"a": 4.111}, "sites": [["Ti", "3c", 0, 0.5, 0.5], ["Al", "1a", 0, 0, 0], ["N", "1b", 0.5, 0.5, 0.5]], "relaxed_in": "r²SCAN", "starting_structure": "a calculated one from the Materials Project"}, "values": {"replaces": "Al", "heat_of_solution_from_its_element_eV": -0.2, "chemical_potential_of_the_replaced_atom_for_that_heat_from_its_element_eV": -0.78, "heat_of_solution_at_saturation_eV": 0.28, "change_of_volume_Å3_per_solute_atom": 0.6, "strongest_binding_with_a_neighbouring_vacancy_that_is_not_rare_at_that_chemical_potential_eV": -0.55, "that_vacancy_is_of": "Ti"}, "ground_state": {"method": "r²SCAN", "program": "dft", "energy_above_hull_meV_per_atom": 54, "magnetic_order": "none"}, "notes_on_the_results": {"notes": ["Its heat of solution on Al is −0.20 eV, counted from bcc Mo (space group Im-3m), so dissolving it gives off heat. By these energies the host lies above a mixture of other phases, and so can't grow in equilibrium. The conditions that those would set stand in for its growth, with a chemical potential, counted from the element at 0 K, of −0.78 eV for Al. The heat would be 0.92 eV on Ti and 3.29 eV on N. At saturation the heat on Al is 0.28 eV, with chemical potentials, counted from the elements at 0 K, of −0.49 eV for Mo and −0.78 eV for Al, in equilibrium with solid Ti₂N from the Materials Project, solid Ti₆Al₂N (structure by analogy), solid Ti₂AlN from the Materials Project and solid Ti₃MoAl₂ from our own calculations. That heat depends on how stable solid Ti₆Al₂N and solid Ti₃MoAl₂ really are, for which only a predicted structure was used. The higher the heat at saturation, the less dissolves. The host lies 28 meV per atom above its competing phases of other formulas, and is taken as level with them for the chemical potentials, which is a convention: setting them by the host and some of those phases could move a heat by many times that much.", "With the Mo on Al, relaxing moves the nearest atoms: 12 Ti by between 0.09 Å inwards and 0.01 Å outwards. The Mo stays on the site, and as nearest neighbours has 12 Ti at 2.81 to 2.92 Å. By the cell's stress and the host's bulk modulus, each atom of Mo would swell the crystal by 0.6 Å³, or 4% of a mean atom's volume. The Mo has next to no moment.", "On Ti the Mo would change the volume by −0.3 Å³, and has 2 N at 2.12 Å. On N it would change the volume by +16.9 Å³, ends 1.40 Å off the site, and has 3 Ti at 2.10 to 2.43 Å.", "Its binding energy with a vacancy of Ti at 2.91 Å is −0.55 eV, so they repel. There the Mo, which is on Al, moves 0.14 Å away from the empty site. With other neighbours it is −0.17 eV for Al at 4.11 Å. Each is counted from the solute and the vacancy in cells of their own, with every cell corrected for its strain. A lone vacancy takes 1.45 eV on Ti and 1.92 eV on Al, in the growth for which the heat of solution is given. A kind that takes over 0.3 eV more than the cheapest is rare, and its binding doesn't count.", "No site between the atoms was calculated. Each cell was relaxed again after the Mo, or a lone vacancy's neighbour, had been pushed 0.3 Å off its place, so that no symmetry could hold it. That lowered the cell's energy by 2.69 eV for the lone Mo on N, and the results above are for that form. A lower form may still have been missed. Zero-point motion and the entropy of vibrations are left out.", "The remaining notes are on the crystal's structure and ground state.", "The crystal lies 54 meV per atom above another structure of this formula, one built by analogy with a form of Hf₃AlN, in space group Cmcm."]}, "run_times": {"this_property": ["Choice of a supercell: 2 s on 16 vCPUs (Intel Xeon).", "r²SCAN single point (5 atoms, 2,304 k-points): 21 s on 4 vCPUs (Intel Xeon 6975P-C).", "r²SCAN single point, 2 runs (5 atoms, 2,304 k-points): 23 to 24 s each on 4 vCPUs (AMD EPYC).", "r²SCAN single point, 24 runs: from 39 s (60 atoms, 3×3×3 k-mesh, spin-polarised) to 12 min (60 atoms, 192 k-points, spin-polarised) on 16 vCPUs, summing to 61 min.", "r²SCAN relaxation in a fixed cell, 23 runs (3×3×3 k-mesh): from 25 s (60 atoms, 4 steps) to 3.2 min (60 atoms, spin-polarised, 5 steps) on 16 vCPUs (AMD EPYC), summing to 29 min.", "Together these used 24 vCPU-hours.", "Its runs, timed or not, include those on the perfect crystal, but not any shared ones behind its elements' energies and its competing phases."]}}